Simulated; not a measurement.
{"formula": "SrCu2GeSe4", "space_group": "Ama2", "property": "point defect", "of": {"defect": "Sr on Cu's site"}, "method": {"name": "HSE06 supercell at one k-point, with the atoms held where r²SCAN left them after a search in PBEsol, and corrected for its size", "program": "VASP 6.6.1, with our DFT code for the band gap and the permittivities, and pydefect 0.10.1 for the correction"}, "notes": ["Charges from +1 to −1 were calculated, in a supercell of 48 atoms whose images lie 10.8 Å apart. There, at one mean-value k-point, away from Γ, VASP relaxed twelve defect structures with PBEsol, and then, with r²SCAN, the best at each charge that the defect held. A relaxation stops, often at its first step in the second functional, once it is predicted to gain under 4 meV more in the first or 8 meV in the second, and that gain is counted. One that runs out of steps may have up to 50 meV left. The size correction (after Kumagai and Oba) uses a static permittivity of 11.5 to 12.7 by axis.", "The remaining notes are on the crystal's structure and ground state.", "r²SCAN puts Cu's and Ag's filled d levels too high, so such a compound's gap is typically 0.6 to 1.1 eV too narrow, and can close."], "caution": "Some of these results are doubtful; see the notes after them.", "structure": {"cell": {"a": 10.763, "b": 10.816, "c": 6.57}, "sites": [["Sr", "4a", 0, 0, 0], ["Cu", "8c", 0.1301, 0.2189, 0.4054], ["Ge", "4b", 0.25, 0.3536, 0.903], ["Se", "4b", 0.25, 0.0522, 0.2451], ["Se", "4b", 0.25, 0.3934, 0.2587], ["Se", "8c", 0.0765, 0.2471, 0.7589]], "relaxed_in": "r²SCAN", "starting_structure": "a calculated one from the Materials Project"}, "values": {"host_band_gap_eV": 1.7, "stable_charges": [1, -1], "further_charges_may_be_stable": true, "transition_levels": [{"charges": "+1/-1", "above_valence_band_eV": 1.65, "below_conduction_band_eV": 0.05}]}, "ground_state": {"method": "r²SCAN", "program": "our DFT code", "energy_above_hull_meV_per_atom": 12, "magnetic_order": "none"}, "notes_on_the_results": {"notes": ["VASP then ran HSE06 on three of the defect's structures and on the perfect cell, with the atoms held. Those are the states that were stable in r²SCAN or might become so, and the hybrid hasn't tested any other charge. The valence-band top is the perfect cell's highest level, moved by r²SCAN's step from its k-point to the true top, and the gap of 1.7 eV is HSE06's by our DFT code.", "As the Fermi level rises through the gap, the defect's charge goes from +1 to −1. (+1/−1) lies 1.65 eV above the valence-band top and 0.05 eV below the conduction-band bottom. It takes more than one electron at once, but there the charge 0 lies 0.00 eV higher by a hydrogen-like estimate, so near that a negative U isn't shown.", "Counting from the valence-band top, the study from r²SCAN's energies, in the same gap, has (+1/−1) at 1.60 eV.", "At a charge of +1, it has 8 Se at 3.06 to 3.46 Å, 1 Cu at 3.24 Å, 2 Ge at 3.34 Å and 1 Sr at 3.68 Å, where Cu had 4 Se at 2.41 to 2.48 Å and 1 Cu at 2.58 Å (of which 1 Cu is now 4.24 Å away and 1 Se is now 5.03 Å away), and lies 2.5 Å off the site. At a charge of −1, it has 5 Se at 2.84 to 3.45 Å and 1 Cu at 3.08 Å, where Cu had 4 Se at 2.41 to 2.48 Å and 1 Cu at 2.58 Å, and lies 1.3 Å off the site, and one Se atom has moved 0.9 Å away from the defect's site.", "At a charge of +1 it has moved so far that it is really an interstitial beside a vacancy. This Sr has its usual valence at a charge of +1, so at −1 the last electrons may be trapped on the host's atoms beside it. Only the nearest neighbours are listed, so longer bonds may be left out.", "The level (+1/−1) lies so near the conduction-band bottom that the charge −1 may not be stable."], "on_the_method": {"known_error": "This sort of defect wasn't checked systematically, but donors' levels deeper than 0.1 eV were 0.3 eV from measured ones on average, and anion vacancies' 0.5 eV."}}, "run_times": {"this_property": ["Our DFT code, r²SCAN single point (16 atoms, 32 k-points): 11 s on 4 vCPUs (Intel Xeon 6975P-C).", "Our DFT code, HSE06 single point with band energies (16 atoms, 63 k-points, bands at 3 k-points): 6.8 min on 16 vCPUs (Intel Xeon).", "Our DFT code, r²SCAN single point with band energies (16 atoms, 63 k-points, bands at 4 k-points): 29 s on 4 vCPUs (Intel Xeon).", "Our DFT code, r²SCAN DFPT Γ-point phonons, permittivity and Born charges with their ground state (16 atoms, 75 k-points, 320-point k-mesh for the density and further k-points of its own for the field's response): 8.2 min on 16 vCPUs (AMD EPYC).", "pydefect, finite-size charge corrections, 12 runs: 2 to 4 s each on 4 vCPUs, summing to 34 s.", "Its runs, timed or not, include those on the perfect crystal, and the semilocal search for the defect's structures."]}}